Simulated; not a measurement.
{"material": "amorphous Zr₆₇Lu₃₃ oxynitride with 50% N", "nominal_atomic_percent": {"Lu": 13.37, "N": 29.74, "O": 29.74, "Zr": 27.15}, "how_its_cells_were_made": "The learned potential PET-MAD-S 1.6 cooled 6 melts of about 98 atoms (starting temperature 4000 to 4400 K) at 88 to 850 K/ps, with its pressure corrected to DFT's, to 45% of their starting temperature, and then to 300 K in a few ps. VASP, in r²SCAN+rVV10 without spin, then relaxed each glass's atoms and volume at 0 K. Springs kept the hot anions from pairing. So fast a quench leaves more disorder than a real glass has, and the composition may really crystallise or unmix.", "cell": "Number 5 of 6. One cell's values scatter about the glass's.", "atoms_in_the_cell": {"Lu": 13, "N": 29, "O": 28, "Zr": 26}, "structure": {"method": "A learned potential's quench, last relaxed in r²SCAN+rVV10 by our DFT code.", "cubic_cell_side_angstrom": 11.14, "positions_angstrom": {"Lu": [[3.37, 3.78, 5.48], [10.56, 8.85, 5.9], [4.98, 2.46, 0.3], [8.76, 0.88, 4.48], [5.51, 10.1, 1.46], [2.54, 4.95, 10.36], [11.12, 3.93, 7.83], [9.29, 8.76, 2.66], [10.95, 3.41, 1.42], [0.73, 6.48, 2.19], [8.65, 9.59, 10.46], [8.27, 3.85, 9.77], [9.65, 5.97, 4.36]], "N": [[9.34, 0.1, 9.36], [2.8, 6.54, 0.87], [8.72, 10.5, 6.15], [6.57, 7.95, 9.01], [4.42, 1.93, 4.33], [9.14, 3.94, 0.56], [3.49, 3.05, 9.62], [9.61, 7.5, 7.22], [6.83, 5.11, 7.48], [6.4, 2.68, 9.72], [2.59, 9.14, 5.13], [7.55, 5.82, 10.74], [6.68, 10.69, 10.59], [5.76, 6.0, 1.77], [4.59, 5.74, 9.43], [0.48, 7.4, 4.22], [10.15, 2.0, 3.07], [1.5, 8.52, 9.71], [3.49, 9.47, 2.37], [3.47, 3.51, 1.5], [9.46, 6.63, 1.93], [7.12, 2.17, 5.31], [3.75, 6.81, 3.92], [0.46, 1.92, 8.67], [9.96, 4.37, 5.86], [2.36, 0.04, 9.39], [1.21, 7.9, 7.04], [9.74, 5.25, 8.99], [7.6, 4.93, 3.9]], "O": [[1.53, 3.24, 6.44], [6.23, 8.39, 3.16], [9.64, 7.77, 9.95], [1.6, 0.39, 2.87], [2.03, 3.22, 3.85], [8.63, 2.45, 7.94], [4.56, 0.83, 1.53], [1.33, 5.39, 8.68], [7.85, 10.37, 3.42], [6.03, 7.59, 5.77], [11.05, 4.68, 3.22], [10.33, 1.66, 5.74], [3.26, 0.29, 6.86], [0.33, 10.42, 7.29], [3.64, 5.75, 6.55], [4.41, 2.71, 7.04], [6.6, 3.09, 1.77], [8.73, 7.95, 4.57], [4.11, 8.62, 7.88], [4.69, 8.74, 11.03], [4.94, 4.61, 4.17], [10.66, 10.11, 3.73], [5.99, 0.04, 7.89], [5.51, 10.3, 5.12], [9.62, 10.2, 1.07], [0.5, 5.2, 0.37], [0.41, 1.46, 0.56], [0.9, 8.59, 1.61]], "Zr": [[6.09, 6.39, 4.03], [6.14, 3.06, 3.73], [2.55, 8.49, 0.33], [3.87, 5.44, 2.25], [7.68, 4.93, 1.67], [0.42, 0.42, 9.96], [7.3, 0.93, 9.13], [4.35, 8.82, 4.08], [5.73, 6.71, 10.81], [2.56, 1.78, 8.23], [8.06, 3.74, 6.37], [5.43, 9.57, 9.22], [2.22, 9.61, 7.79], [7.35, 9.32, 5.15], [1.56, 9.49, 3.38], [5.06, 6.8, 7.53], [3.11, 1.83, 2.75], [5.13, 3.83, 8.59], [9.95, 0.56, 7.37], [10.81, 0.4, 2.14], [5.02, 0.87, 6.04], [9.77, 6.05, 11.08], [8.28, 6.66, 8.36], [0.25, 7.15, 8.62], [0.13, 3.13, 4.69], [2.15, 7.12, 5.42]]}}, "density": {"method": "The volume that VASP's r²SCAN+rVV10 gave after the learned potential's quench.", "known_error": "It was 4% from the measured density (root mean square) in 45 oxide glasses and dense films.", "g_per_cm3": 6.61}, "thermal_conductivity": {"method": "Calculated by the harmonic theory of Allen and Feldman, in r²SCAN+rVV10 without spin, by our plane-wave PAW DFT code. That relaxed the cell's atoms again at its volume, to 0.003 eV/Å, and found its force constants by perturbation theory, at 500 eV and Γ. They were interpolated to 4×4×4 wavevectors, with the long-ranged forces of the Born charges. A mode's diffusivity sums its couplings to the others by the heat flux, and we gave that sum's delta function a Gaussian's standard deviation of 1.1 meV, which is four spacings of the lower half of the modes. The modes have Bose–Einstein statistics, and the structure is frozen at every temperature. Anharmonicity, the long free paths of sound waves, any electrons' heat and a film's interfaces are left out.", "known_error": "It usually reads low, and it failed its check on films. For about 55 bulk oxide glasses at room temperature, it gave a median 0.8 of the measured value, and 0.65 to 1.1 for eight in ten. About a quarter of those were measured as diffusivities, which we multiplied by our own heat capacities. For 19 oxide and nitride films the median was 0.8 too, but that range was 0.5 to 1.6, and it predicted the changes between one laboratory's films no better than assuming none. In–Zn and In–Ga–Zn oxides read 0.45 to 0.75, and no oxide of Hf or Zr could be checked. Other temperatures are nearly unchecked, and the cold values can be much lower still, as Si₃N₄'s was at 100 K.", "at_300_k_w_per_m_k": 0.76, "along_x_y_and_z_at_300_k_w_per_m_k": [0.776, 0.751, 0.754], "by_temperature_w_per_m_k": {"100 K": 0.405, "150 K": 0.543, "200 K": 0.642, "250 K": 0.711, "300 K": 0.76, "400 K": 0.82, "500 K": 0.853, "600 K": 0.873}}, "dielectric_response": {"method": "Perturbation theory in r²SCAN+rVV10 by our DFT code, on a shifted 2×2×2 mesh, with the ions' part from the harmonic modes at Γ. One soft mode can dominate that part in a cell.", "known_error": "These weren't themselves checked against measurements. In 356 oxide cells both constants were a median 2% above those of a method in VASP, whose static constant erred by about 25% against measured oxides. That one was 1.6 to 1.8 times too high for five of nine films with much La or Zr, and only 0.4 to 0.6 of the four highest measured constants, those of Nb₂O₅, SrTa₂O₆, LaLuO₃ and a bismuth borate.", "electronic_dielectric_constant": 5.94, "static_dielectric_constant": 30.3, "mean_born_charges_e": {"Lu": 3.61, "N": -3.29, "O": -2.71, "Zr": 4.78}}, "notes_on_the_results": {"remarks": ["4 of the 6 melts showed Bragg peaks at first, and ended amorphous only when cooled again, faster."]}, "run_times": ["r²SCAN+rVV10 relaxation, perturbation theory with a field and Allen–Feldman sums in our DFT code (96 atoms): 780 s on 16 vCPUs (AMD EPYC)."]}